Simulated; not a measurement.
{"formula": "MnRu3", "space_group": "P6_3/mmc", "property": "magnetic ground state among collinear orders", "method": {"name": "r²SCAN", "program": "dft", "known_error": "On metals of V to Ni other than oxides and halides in our tests, it told rightly whether a magnet has a net moment or is an antiferromagnet in 82 of 96, made strong magnets' net moments 14% too large on average, and gave moments to 13 of 22 that have no magnetic order. Its competing phases and elements may have used any of our builds. Put on one zero, their energies agreed within 0.13 meV per atom in nine of ten, but about one magnetic run in fifty ended in another state."}, "notes": ["The moments are spins alone, and a site's is that within a sphere whose radius is about 0.4 of its atom's shortest bond.", "The polarisation is averaged over about 0.1 eV.", "Moments that are too large can reverse the polarisation's sign, as they do in iron.", "In our tests r²SCAN made most magnetic metals' net moments too large, a few by over half. A weak moment can be several times too large, and even a large one may not be real."], "caution": "Some of these results are doubtful; see the notes after them.", "values": {"magnetic_order": "ferrimagnetic", "kind_of_order_is_decided_in_this_method": true, "net_moment_μB_per_formula_unit": 1.16, "magnetisation_T": 0.25, "site_moments_μB": {"Mn": 3.27, "Ru": -0.7}, "spin_polarisation_at_fermi_level_percent": 4, "list_of_orders": [{"order": "parallel spins on Mn with Ru opposed", "energy_meV_per_magnetic_atom": 0}, {"order": "spins opposed in half of the Mn–Mn pairs at 3.78 Å and none at 5.38 Å", "energy_meV_per_magnetic_atom": 196}, {"order": "spins opposed in 1/3 of the Mn–Mn pairs at 3.78 Å and 2/3 at 5.38 Å", "energy_meV_per_magnetic_atom": 215}, {"order": "spins opposed in half of the Mn–Mn pairs at 3.78 Å and 2/3 at 5.38 Å", "energy_meV_per_magnetic_atom": 281}, {"order": "spins opposed in all of the Mn–Mn pairs at 3.78 Å and none at 5.38 Å", "energy_meV_per_magnetic_atom": 293}]}, "structure": {"cell": {"a": 5.383, "c": 4.296}, "sites": [["Mn", "2c", "1/3", "2/3", 0.25], ["Ru", "6h", 0.8325, 0.665, 0.25]], "relaxed_in": "r²SCAN", "starting_structure": "a calculated one from the Materials Project"}, "ground_state": {"method": "r²SCAN", "program": "dft", "energy_above_hull_meV_per_atom": 35}, "notes_on_the_results": {"notes": ["By their coarse meshes of k-points, the list's energies can be several meV off.", "This is the lowest state found from seven collinear starts. The list's distances and energies, per Mn, are from rougher runs with fewer k-points, on the structure relaxed from parallel spins. With the two compared states relaxed and with the full k-points, the best other state whose large spins aren't parallel lies 168 meV per Mn higher. The list leaves out further states, from +321 up.", "The ground state leaves out spin–orbit coupling, which is strong on Ru, and can change or remove the moments, and with them the order and any gap."]}}